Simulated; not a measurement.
{"formula": "ZrSe2", "space_group": "P-3m1", "property": "the optical frequencies, with the atoms that move in each", "method": {"name": "lattice dynamics at Γ, starting from the crystal as relaxed in PBE", "program": "our DFT code", "run_in": "PBE", "as_run": ["Our DFT code calculated the vibrations at Γ by perturbation theory in PBE, for the relaxed crystal."], "in_general": "The harmonic frequencies at the zone centre of the primitive cell are calculated in the ground state's own method and magnetic order, for a metal or an insulator. They leave out the longitudinal shift, anharmonicity and the rest of the zone, so they can't show that a crystal is stable. Against 15 or more crystals' measurements, r²SCAN's and HSE06's highest frequency was typically 2 or 3% off, more if soft. Our DFT code gives the force constants, or VASP the forces on displaced atoms, from which our own scripts take them. The scripts impose the crystal's symmetry and the acoustic sum rule, and find the modes."}, "notes": ["Our DFT code calculated the vibrations at Γ by perturbation theory in PBE, for the relaxed crystal."], "values": {"lowest_optical_vibration_at_Γ_in_cm⁻¹": 91, "highest_vibration_at_Γ_without_the_longitudinal_shift_in_cm⁻¹": 241}, "structure": {"cell": {"a": 3.798, "c": 6.883}, "sites": [["Zr", "1a", 0, 0, 0], ["Se", "2d", "1/3", "2/3", 0.23]], "relaxed_in": "PBE", "starting_structure": "a calculated one from the Materials Project"}, "notes_on_the_results": {"notes": ["Optical vibrations at Γ in cm⁻¹, each with the element that has the largest share of its kinetic energy: 91 (×2, 63% Zr), 139 (×2, 100% Se), 183 (100% Se), 241 (63% Zr). In a polar crystal these are the transverse frequencies.", "Each element's frequency in cm⁻¹, if one of its atoms moved in every primitive cell, all in step, with the other atoms held, as a root mean square over sites and directions: Zr 125 and Se 129. That leaves out the forces between an atom and its own copies, the nearest 3.8 Å away, so an atom that moved alone could be far faster. The root mean square of all the frequencies at Γ, with the three acoustic ones as zero, is 128 cm⁻¹."]}, "run_times": {"this_calculation": ["Our DFT code, PBE DFPT Γ-point phonons with their ground state (3 atoms, 320 k-points): 19 s on 4 vCPUs (Intel Xeon)."]}}